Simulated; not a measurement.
{"formula": "C6H12N6O10Zn", "space_group": "P-1", "property": "relaxed structure and formation energy", "method": {"name": "r²SCAN+rVV10", "program": "dft", "known_error": "On molecular and organic crystals with hydrogen in our tests, none with a Hubbard U, it put 14 formation energies 0.1 eV per atom below their measured enthalpies, and made volumes 5% too small, on average. Its competing phases and elements may have used one too. Put on one zero, their energies agreed within 0.13 meV per atom in nine of ten, but about one magnetic run in fifty ended in another state."}, "notes": ["The hull is built from a list of measured and predicted phases of these elements, in the same method. Most of those were relaxed by a learned potential and then loosely by DFT, which in a few left the potential's cell as it was.", "The formation energy leaves out zero-point energy, which matters with so much hydrogen.", "An organic compound can lie far above the hull and still keep, since its bonds change only over high barriers.", "The groups are judged by their atoms' distances, and leave out bonds to metals.", "A label such as C1 counts that element's sites, in the structure's order.", "The formation energy is relative to hcp Zn, graphite, O₂ molecules, N₂ molecules and H₂ molecules.", "Our list of phases has no other structure of this formula, so none was compared.", "The gap in r²SCAN+rVV10 is typically 20 to 30% too narrow, by our tests."], "values": {"formation_energy_eV_per_atom": -0.463, "energy_above_hull_meV_per_atom": 422, "cohesive_energy_eV_per_atom": 4.27, "band_gap_eV": 2.72, "gap_is_direct": false, "least_direct_gap_eV": 2.75, "density_g_per_cm3": 2.07, "volume_Å3_per_atom": 9.03, "magnetic_order": "none", "covalent_groups_of_non_metals_per_formula_unit": {"C6H4N4": 1, "NO3": 2, "H2O": 4}, "dimensions_of_bonding": 1, "is_polar": false, "nearest_neighbours_Å": {"O–H": 0.97, "C–H": 1.08, "O–N": 1.24, "C–N": 1.31, "C–C": 1.39, "Zn–N": 2.06}, "neighbours": {"Zn": "2 N at 2.06 Å and 4 O (2 at 2.14 and 2 at 2.16 Å) [ZnN₂O₄ octahedron]", "C1 and C2": "1 H at 1.08 to 1.09 Å, 1 N at 1.31 Å and 1 C at 1.41 Å (N–C–C 121 to 123°)", "C3": "3 C (1 at 1.39 and 2 at 1.41 Å)", "O1, O3 and O4": "1 N at 1.24 to 1.27 Å", "O2 and O5": "2 H at 0.97 to 0.98 Å (105 to 106° apart) and 1 Zn at 2.14 to 2.16 Å", "N1": "3 O (1 at 1.24, 1 at 1.25 and 1 at 1.27 Å)", "N2": "1 C at 1.31 Å, 1 N at 1.35 Å (C–N–N 123°) and 1 Zn at 2.06 Å", "N3": "1 C at 1.31 Å and 1 N at 1.35 Å (C–N–N 119°)", "H1, H2, H3 and H6": "1 O at 0.97 to 0.98 Å, facing 1 O at 1.78 to 1.99 Å (O–H···O 152 to 178°)", "H4 and H5": "1 C at 1.08 to 1.09 Å"}, "lowest_mixture_of_other_formulas": [{"formula": "NH4HCO3", "space_group": "Pccn", "share_of_atoms": 0.643, "formation_energy_eV_per_atom": -0.965, "structure_is_from": "the Materials Project"}, {"formula": "ZnCO3", "space_group": "R-3c", "share_of_atoms": 0.143, "formation_energy_eV_per_atom": -1.623, "structure_is_from": "the Materials Project"}, {"formula": "N2", "space_group": "P4_2/mnm", "share_of_atoms": 0.1, "formation_energy_eV_per_atom": -0.047, "structure_is_from": "the Materials Project"}, {"formula": "C", "share_of_atoms": 0.075}, {"formula": "NH4CH2O2N", "space_group": "Ibam", "share_of_atoms": 0.039, "formation_energy_eV_per_atom": -0.731, "structure_is_from": "the Materials Project"}], "energy_above_that_mixture_meV_per_atom": 422}, "measured": ["Measured at 220 K: a = 6.366 Å, b = 7.592 Å, c = 8.036 Å, α = 103.58°, β = 103.12° and γ = 109.69° (Chemical Communications, 2006; COD 7101565). The relaxed volume is 5.6% smaller. In the measured cell, the relaxed fractional coordinates put every atom but H within 0.12 Å of its measured place, and every H within 0.24 Å. A measured place of H is often rough, above all where it was found with X-rays, which hardly see H and put it too near the atom that it is bonded to.", "Measured: volume 9.57 Å³/atom (220 K, diffraction)."], "structure": {"cell": {"a": 6.146, "b": 7.479, "c": 7.887, "alpha": 103.77, "beta": 101.89, "gamma": 109.22}, "sites": [["Zn", "1a", 0, 0, 0], ["C", "2i", 0.3542, 0.1209, 0.3652], ["C", "2i", 0.395, 0.7661, 0.3058], ["C", "2i", 0.4908, 0.0924, 0.5153], ["O", "2i", 0.0479, 0.2301, 0.5764], ["O", "2i", 0.1608, 0.8769, 0.809], ["O", "2i", 0.2284, 0.5105, 0.8058], ["O", "2i", 0.2403, 0.5061, 0.5315], ["O", "2i", 0.2494, 0.2973, 0.0436], ["N", "2i", 0.1714, 0.4149, 0.6354], ["N", "2i", 0.2496, 0.9795, 0.2044], ["N", "2i", 0.2719, 0.8014, 0.1707], ["H", "2i", 0.0855, 0.8408, 0.6769], ["H", "2i", 0.1799, 0.7572, 0.8259], ["H", "2i", 0.2134, 0.3605, 0.9514], ["H", "2i", 0.3278, 0.2589, 0.3769], ["H", "2i", 0.3998, 0.6183, 0.2725], ["H", "2i", 0.4198, 0.3205, 0.0686]], "relaxed_in": "r²SCAN+rVV10", "before_relaxation": {"source": "a measured one from the Crystallography Open Database", "space_group": "P-1", "cell": {"a": 6.366, "b": 7.592, "c": 8.036, "alpha": 103.58, "beta": 103.12, "gamma": 109.69}, "sites": [["Zn", "1a", 0, 0, 0], ["C", "2i", 0.3532, 0.1196, 0.3692], ["C", "2i", 0.387, 0.7677, 0.3052], ["C", "2i", 0.4923, 0.0907, 0.5163], ["O", "2i", 0.049, 0.2337, 0.5767], ["O", "2i", 0.148, 0.8695, 0.8159], ["O", "2i", 0.239, 0.5102, 0.8078], ["O", "2i", 0.2442, 0.5066, 0.5375], ["O", "2i", 0.2488, 0.2895, 0.0396], ["N", "2i", 0.1764, 0.4161, 0.6383], ["N", "2i", 0.2442, 0.9801, 0.2088], ["N", "2i", 0.2625, 0.8013, 0.173], ["H", "2i", 0.0918, 0.8355, 0.7052], ["H", "2i", 0.1624, 0.7586, 0.8244], ["H", "2i", 0.2277, 0.34, 0.9565], ["H", "2i", 0.3387, 0.2412, 0.3869], ["H", "2i", 0.3974, 0.6442, 0.2813], ["H", "2i", 0.4017, 0.321, 0.0758]]}}, "notes_on_the_results": {"notes": ["DFT reaches this structure both by itself and after a learned potential has taken the relaxation's first steps. No distortion of lower symmetry was looked for, except any that an order of spins or orbitals brings, so the crystal may be unstable against one.", "Its volume ends 6% smaller than in the measured structure from which it began. The calculation leaves out thermal and zero-point expansion.", "The strongest bonds, judged by their lengths, form chains and separate NO₃ groups, and the shortest contact between those is O–H at 1.78 Å. Between atoms other than H it is O–O at 2.75 Å.", "The relaxed crystal is itself among the listed phases, and the Materials Project or the COD lists a sample in its space group.", "No moments survive from a start with parallel spins.", "The band gap is indirect, from Γ to a point near k = (0.11, −0.64, 0.32). The least direct gap lies at the zone-boundary point k = (0, 0.5, 0). Here k is in the reciprocal axes of the conventional cell."]}, "run_times": {"relaxation_and_ground_state": ["The learned potential PET-MAD, first guess at the structure, which DFT may not use (35 atoms): 15 s on 4 vCPUs (Intel Xeon).", "r²SCAN+rVV10 single point, 2 runs (35 atoms, 36 k-points, spin-polarised): 11 to 12 s each on 16 vCPUs (AMD EPYC).", "r²SCAN+rVV10 relaxation, 4 runs (35 atoms): from 13 s (24 k-points, 9 steps) to 33 s (36 k-points, 12 steps) on 16 vCPUs (AMD EPYC), summing to 89 s.", "r²SCAN+rVV10 single point with band energies, 2 runs (35 atoms, 36 k-points): 15 s (bands at 44 k-points) and 17 s (bands at 155 k-points) on 16 vCPUs (AMD EPYC).", "Together these used 39 vCPU-minutes."]}}